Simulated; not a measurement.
{"formula": "K2Ba3Br8", "space_group": "Cmmm", "property": "effective masses", "method": {"name": "r²SCAN+rVV10 without spin–orbit coupling or phonons, as the bare bands' conductivity masses, averaged over each edge's carriers at 300 K", "program": "The DFT code and BoltzTraP2 26.3.1"}, "notes": ["A carrier's mass is the harmonic mean over directions.", "The distance to the next band is the least at one k-point, among the states within 0.1 eV of the edge.", "Coordinates of k are in the reciprocal axes of the conventional cell.", "The remaining notes are on the crystal's structure and ground state.", "The gap of a halide in r²SCAN+rVV10 is typically 25 to 35% too narrow, by our tests."], "caution": "Some of these results are doubtful; see the notes after them.", "values": {"electron_mass_mₑ": 3.7, "electron_masses_by_direction_mₑ": {"along a": 2.2, "along c": 3.2, "along b": 20}, "electron_density_of_states_mass_mₑ": 4.6, "effective_density_of_conduction_states_at_300_K_per_cm3": 2.5e+20, "conduction_bottom_at": "zone-boundary point k = (0, 1, 0)", "distance_to_the_next_conduction_band_eV": 0.33, "hole_mass_mₑ": 1.6, "hole_masses_by_direction_mₑ": {"along b": 0.8, "along c": 3.0, "along a": 3.9}, "hole_density_of_states_mass_mₑ": 2.4, "effective_density_of_valence_states_at_300_K_per_cm3": 9.6e+19, "valence_top_at": "Γ", "distance_to_the_next_valence_band_eV": 0.03}, "structure": {"cell": {"a": 11.346, "b": 15.695, "c": 5.451}, "sites": [["K", "4i", 0, 0.2642, 0], ["Ba", "2a", 0, 0, 0], ["Ba", "4h", 0.2813, 0, 0.5], ["Br", "4j", 0, 0.1156, 0.5], ["Br", "4j", 0, 0.3744, 0.5], ["Br", "8p", 0.2373, 0.1195, 0]], "relaxed_in": "r²SCAN+rVV10", "starting_structure": "a calculated one from the Alexandria database"}, "ground_state": {"method": "r²SCAN+rVV10", "program": "dft", "energy_above_hull_meV_per_atom": 93, "magnetic_order": "none"}, "notes_on_the_results": {"on_the_method": {"known_error": "We have no test on bands as narrow as its electrons', whose masses depend strongly on the functional, and whose real carriers often hop as small polarons, while in our tests the holes' masses of nine semiconductors were 13% off HSE06's."}}, "run_times": {"this_property": ["r²SCAN+rVV10 single point with band energies, 5 runs (13 atoms, 24 k-points): from 9 s (bands at 27 k-points) to 36 s (bands at 320 k-points) on 16 vCPUs (Intel Xeon), summing to 1.8 min.", "BoltzTraP2, band interpolation and Boltzmann transport (13 atoms, 10 bands, 422 irreducible k-points): 5 s on 4 vCPUs (Intel Xeon).", "Together these used 29 vCPU-minutes."]}}